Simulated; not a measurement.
{"formula": "Ta6Fe5Co", "space_group": "Immm", "property": "orbital make-up of the electronic states", "method": {"name": "r²SCAN, with Löwdin's projections of the states", "program": "our DFT code", "known_error": "In our tests on 61 crystals, our DFT code and VASP agreed within 0.05 eV on a centre and 1 point on a share nine times in ten, but another choice of orbitals often changes a share by 10 to 60% of itself, and typically moves a centre by 0.1 eV, or by 0.3 for an early metal's d and 0.7 for a metal's p."}, "notes": ["Our DFT code projects the states on free atoms' orbitals, made orthogonal by Löwdin's method, and our own script averages over energy, so counts and shares are approximate.", "A shell's centre is the mean energy of the middle 80% of its filled states, over all its element's atoms, and its marks are the means around their 10% and 90% points. Its count includes its share of the bonds, so a formally empty shell has one too.", "Energies are from the Fermi level, and states are counted down to −12 eV, or −17 for Ta 5d. A shell may have gaps between its marks, so its centre is a mean and needn't be a level. Weight in a distant band can pull a mark far out, and the centre too.", "Densities of states are of both spins, and are converged to about 5%, except beside narrow peaks and in dips. Those at the Fermi level are averaged over about 0.1 eV, so beside a steep edge they take in its tail.", "The rest of the states lies in shells that aren't named, such as most elements' outer s, or in no orbital, as between the atoms. Most metals' empty p shells aren't projected on, so their neighbours' counts and shares take in part of that weight.", "These states are calculated without spin–orbit coupling, which would split Ta 5d.", "The remaining notes are on the crystal's structure and ground state.", "r²SCAN puts the magnetic metals Cr, Fe and Co too low in energy beside many of their compounds, so one that has been made can seem unstable, most of all where that element is among its competing phases.", "r²SCAN can give a metal moments that are too large, or that the real one lacks, and can choose the wrong order."], "values": {"filled_shells": {"Ta 5d": {"electrons_per_atom": 4.0, "centre_eV": -2.83, "lower_mark_eV": -4.9, "upper_mark_eV": -0.8}, "Fe 3d": {"electrons_per_atom": 6.8, "centre_eV": -2.21, "lower_mark_eV": -4.0, "upper_mark_eV": -0.8}, "Co 3d": {"electrons_per_atom": 7.7, "centre_eV": -2.88, "lower_mark_eV": -4.5, "upper_mark_eV": -1.3}}, "states_at_the_fermi_level_per_eV_per_atom": 0.62, "mean_states_per_eV_per_atom_in_ranges_from_the_fermi_level": {"−1.5 to 0 eV": 0.98, "−0.3 to 0 eV": 0.6, "0 to 0.3 eV": 0.7, "0 to 1.5 eV": 0.79}, "shares_at_the_fermi_level_percent": {"Ta 5d": 51, "Fe 3d": 31, "Co 3d": 3, "the rest": 14}, "states_at_the_fermi_level_per_eV_per_atom_of_its_element": {"Ta 5d": 0.63, "Fe 3d": 0.47, "Co 3d": 0.22}}, "structure": {"cell": {"a": 4.33, "b": 6.131, "c": 12.986}, "sites": [["Ta", "4g", 0, 0.2482, 0], ["Ta", "8l", 0, 0.2509, 0.3326], ["Fe", "2b", 0, 0.5, 0.5], ["Fe", "4i", 0, 0, 0.1672], ["Fe", "4j", 0.5, 0, 0.3353], ["Co", "2c", 0.5, 0.5, 0]], "relaxed_in": "r²SCAN", "starting_structure": "a calculated one from the Alexandria database"}, "ground_state": {"method": "r²SCAN", "program": "our DFT code", "energy_above_hull_meV_per_atom": 43, "magnetic_order": "ferromagnetic"}, "notes_on_the_results": {"notes": ["Within 1.5 eV of the Fermi level the density of states, per eV and atom and averaged over about 0.1 eV, is highest (1.44) at −1.15 eV. Within 1.5 eV of the Fermi level it is lowest (0.55) at +0.75 eV."]}, "run_times": {"this_property": ["Our DFT code, r²SCAN single point with density of states (12 atoms, 9×9×9 k-mesh, 16×16×16 k-mesh for the density of states, spin-polarised): 3.0 min on 16 vCPUs (Intel Xeon)."]}}